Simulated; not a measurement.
{"material": "amorphous Si₀.₈Ga₀.₂O₁.₃₈N₀.₃₅ on 4H-SiC", "family": "amorphous insulators on GaN and silicon carbide", "design": {"channel": "4H-SiC", "host": "Si", "guest": "Ga", "share": 0.2, "nitrogen": 0.2}, "what": "one periodic stack of amorphous Si₀.₈Ga₀.₂O₁.₃₈N₀.₃₅ and 4H-SiC(0001), with two interfaces", "formula": "Ga8C120H24N16O64Si152", "method": "Quenched from the melt with the learned potential PET-MAD, and partly relaxed in r²SCAN with the channel's inner planes held. The barriers use this stack's line-up, HSE06 edges for the channel, and dielectric-dependent PBE0 edges for the vibrating glass. The channel is two mirrored halves, whose backs are capped with hydrogen and face each other across a gap.", "check_against_measurements": {"summary": "Barriers for holes were compared with 18 photoemission values from three groups, mostly of simple oxides on GaN. A change of insulator within one group's values was 0.63 eV off, against 1.03 eV for predicting no change, but among the metal oxides alone it was hardly better than predicting no change. Barriers for electrons failed the same check (1.6 eV off, no better than no change), and oxynitrides, the interface's own dipole and the other properties are unchecked.", "properties": {"barrier for holes": {"bar": "missed, with an error in a change of 0.63 eV, where 0.5 was allowed and predicting no change gives 1.03", "least_change_taken_as_resolved": "0.65 eV"}}, "failed": {"barrier for electrons": "an error in a change of 1.63 eV, against a bar of 0.50 and 1.60 for predicting no change"}}, "known_limit": "Against 12 measured cases on GaN and SiC, ten of this method's conduction edges were within about 0.8 eV, as often high as low. MgO's was about 3 eV too low, and that of an oxide of Al and Ti 1.5 eV too high. So a change in the barrier for electrons between insulators was no better than predicting none.", "caveats": ["By our own rule, a cell is partly crystallised if its cations' strongest Bragg peak is over half a perfect crystal's. Glassy ones have 0.15 to 0.4 of it, and some lie between.", "The hybrid's gaps of these glasses can miss those of real films by about 2 eV either way. Silica's is 9.9 eV against a measured 8.9 (Afanas'ev and Stesmans, 2000), and MgO's barriers on GaN are 2.3 eV for holes and 0.1 for electrons, against a measured 1.2 and 2.8 (Supardan and colleagues, 2019)."], "against_photoemission": "This very pair wasn't compared. In the check's SiO₂ on 4H-SiC, the insulator's conduction edge over the channel's valence edge is 0.13 eV above one group's measured value, and the barrier for holes is 0.88 eV above one group's measured value. Nitrogen moves the valence edge, and this design may miss by another amount.", "quench_ps": 13.8, "partly_crystallised": false, "strongest_bragg_peak_of_the_cations": 0.247, "barriers_ev": {"electrons": 2.291, "holes": 1.367}, "r2scan_gap_at_one_k_point_ev": 1.379, "largest_force_left_ev_angstrom": 0.047, "structure_from_learned_potential": {"lattice_angstrom": [[9.228, 5.328, 0.0], [-9.228, 5.328, 0.0], [0.0, 0.0, 45.596]], "sites_fractional": [["Si", 0.9963, 0.5015, 0.6013], ["Si", 0.168, 0.8385, 0.5996], ["Si", 0.0032, 0.0029, 0.6011], ["Si", 0.1637, 0.3405, 0.5994], ["Si", 0.3331, 0.6662, 0.6011], ["Si", 0.3327, 0.1698, 0.5989], ["Si", 0.4922, 0.498, 0.6031], ["Si", 0.6693, 0.8357, 0.6005], ["Si", 0.5023, 0.0006, 0.6017], ["Si", 0.6692, 0.3343, 0.6012], ["Si", 0.8315, 0.6714, 0.602], ["Si", 0.8341, 0.1719, 0.6006], ["C", 0.1664, 0.6692, 0.5882], ["C", 0.3361, 0.004, 0.587], ["C", 0.166, 0.1704, 0.5872], ["C", 0.3332, 0.5024, 0.5863], ["C", 0.5014, 0.8341, 0.5876], ["C", 0.5012, 0.3357, 0.5887], ["C", 0.6626, 0.6655, 0.5883], ["C", 0.8359, 0.0032, 0.5882], ["C", 0.6656, 0.1671, 0.5869], ["C", 0.8313, 0.5044, 0.5876], ["C", 0.9994, 0.8351, 0.5868], ["C", 0.9972, 0.3362, 0.5859], ["Si", 0.1663, 0.6666, 0.5461], ["Si", 0.3343, 0.0009, 0.5455], ["Si", 0.1661, 0.167, 0.5455], ["Si", 0.3338, 0.5009, 0.5455], ["Si", 0.5004, 0.8331, 0.5459], ["Si", 0.5006, 0.3341, 0.5461], ["Si", 0.6652, 0.6658, 0.5463], ["Si", 0.8339, 0.0007, 0.546], ["Si", 0.6664, 0.1667, 0.5458], ["Si", 0.833, 0.501, 0.5461], ["Si", 0.9994, 0.833, 0.5456], ["Si", 0.9993, 0.334, 0.5453], ["C", 0.1667, 0.5, 0.5321], ["C", 0.3333, 0.8333, 0.5321], ["C", 0.1667, 1.0, 0.5321], ["C", 0.3333, 0.3333, 0.5321], ["C", 0.5, 0.6667, 0.5321], ["C", 0.5, 0.1667, 0.5321], ["C", 0.6667, 0.5, 0.5321], ["C", 0.8333, 0.8333, 0.5321], ["C", 0.6667, 1.0, 0.5321], ["C", 0.8333, 0.3333, 0.5321], ["C", 0.0, 0.6667, 0.5321], ["C", 0.0, 0.1667, 0.5321], ["Si", 0.1667, 0.5, 0.4906], ["Si", 0.3333, 0.8333, 0.4906], ["Si", 0.1667, 1.0, 0.4906], ["Si", 0.3333, 0.3333, 0.4906], ["Si", 0.5, 0.6667, 0.4906], ["Si", 0.5, 0.1667, 0.4906], ["Si", 0.6667, 0.5, 0.4906], ["Si", 0.8333, 0.8333, 0.4906], ["Si", 0.6667, 1.0, 0.4906], ["Si", 0.8333, 0.3333, 0.4906], ["Si", 0.0, 0.6667, 0.4906], ["Si", 0.0, 0.1667, 0.4906], ["C", 0.1667, 0.6667, 0.4767], ["C", 0.3333, 0.0, 0.4767], ["C", 0.1667, 0.1667, 0.4767], ["C", 0.3333, 0.5, 0.4767], ["C", 0.5, 0.8333, 0.4767], ["C", 0.5, 0.3333, 0.4767], ["C", 0.6667, 0.6667, 0.4767], ["C", 0.8333, 0.0, 0.4767], ["C", 0.6667, 0.1667, 0.4767], ["C", 0.8333, 0.5, 0.4767], ["C", 0.0, 0.8333, 0.4767], ["C", 0.0, 0.3333, 0.4767], ["Si", 0.1667, 0.6667, 0.4353], ["Si", 0.3333, 0.0, 0.4353], ["Si", 0.1667, 0.1667, 0.4353], ["Si", 0.3333, 0.5, 0.4353], ["Si", 0.5, 0.8333, 0.4353], ["Si", 0.5, 0.3333, 0.4353], ["Si", 0.6667, 0.6667, 0.4353], ["Si", 0.8333, 0.0, 0.4353], ["Si", 0.6667, 0.1667, 0.4353], ["Si", 0.8333, 0.5, 0.4353], ["Si", 0.0, 0.8333, 0.4353], ["Si", 0.0, 0.3333, 0.4353], ["C", 1.0, 0.5, 0.4217], ["C", 0.1667, 0.8333, 0.4217], ["C", 0.0, 0.0, 0.4217], ["C", 0.1667, 0.3333, 0.4217], ["C", 0.3333, 0.6667, 0.4217], ["C", 0.3333, 0.1667, 0.4217], ["C", 0.5, 0.5, 0.4217], ["C", 0.6667, 0.8333, 0.4217], ["C", 0.5, 1.0, 0.4217], ["C", 0.6667, 0.3333, 0.4217], ["C", 0.8333, 0.6667, 0.4217], ["C", 0.8333, 0.1667, 0.4217], ["Si", 1.0, 0.5, 0.3801], ["Si", 0.1667, 0.8333, 0.3801], ["Si", 0.0, 0.0, 0.3801], ["Si", 0.1667, 0.3333, 0.3801], ["Si", 0.3333, 0.6667, 0.3801], ["Si", 0.3333, 0.1667, 0.3801], ["Si", 0.5, 0.5, 0.3801], ["Si", 0.6667, 0.8333, 0.3801], ["Si", 0.5, 1.0, 0.3801], ["Si", 0.6667, 0.3333, 0.3801], ["Si", 0.8333, 0.6667, 0.3801], ["Si", 0.8333, 0.1667, 0.3801], ["C", 0.1667, 0.6667, 0.3663], ["C", 0.3333, 0.0, 0.3663], ["C", 0.1667, 0.1667, 0.3663], ["C", 0.3333, 0.5, 0.3663], ["C", 0.5, 0.8333, 0.3663], ["C", 0.5, 0.3333, 0.3663], ["C", 0.6667, 0.6667, 0.3663], ["C", 0.8333, 0.0, 0.3663], ["C", 0.6667, 0.1667, 0.3663], ["C", 0.8333, 0.5, 0.3663], ["C", 0.0, 0.8333, 0.3663], ["C", 0.0, 0.3333, 0.3663], ["H", 0.1667, 0.6667, 0.3428], ["H", 0.3333, 0.0, 0.3428], ["H", 0.1667, 0.1667, 0.3428], ["H", 0.3333, 0.5, 0.3428], ["H", 0.5, 0.8333, 0.3428], ["H", 0.5, 0.3333, 0.3428], ["H", 0.6667, 0.6667, 0.3428], ["H", 0.8333, 0.0, 0.3428], ["H", 0.6667, 0.1667, 0.3428], ["H", 0.8333, 0.5, 0.3428], ["H", 0.0, 0.8333, 0.3428], ["H", 0.0, 0.3333, 0.3428], ["Si", 0.9921, 0.4922, 0.9994], ["Si", 0.1675, 0.8287, 0.998], ["Si", 0.0047, 0.018, 0.996], ["Si", 0.1673, 0.3406, 0.9988], ["Si", 0.3337, 0.6651, 0.0008], ["Si", 0.333, 0.1639, 0.9986], ["Si", 0.4948, 0.4971, 0.0003], ["Si", 0.6649, 0.84, 0.9998], ["Si", 0.498, 0.9994, 0.0024], ["Si", 0.6567, 0.3265, 0.0008], ["Si", 0.8322, 0.6696, 0.0063], ["Si", 0.8285, 0.171, 0.9997], ["C", 0.1615, 0.6615, 0.0128], ["C", 0.328, 0.9965, 0.0139], ["C", 0.1708, 0.1726, 0.0124], ["C", 0.3335, 0.5011, 0.0148], ["C", 0.4981, 0.833, 0.0145], ["C", 0.4956, 0.3318, 0.0141], ["C", 0.6644, 0.6691, 0.0127], ["C", 0.8336, 0.0042, 0.0124], ["C", 0.6641, 0.167, 0.0156], ["C", 0.8275, 0.4988, 0.013], ["C", 0.0013, 0.8395, 0.0101], ["C", 0.997, 0.3322, 0.0142], ["Si", 0.166, 0.6655, 0.0548], ["Si", 0.332, 0.9993, 0.0552], ["Si", 0.1677, 0.1682, 0.0543], ["Si", 0.3328, 0.4994, 0.0555], ["Si", 0.4997, 0.8334, 0.0556], ["Si", 0.4981, 0.3322, 0.0553], ["Si", 0.6658, 0.6671, 0.0556], ["Si", 0.834, 0.0017, 0.0545], ["Si", 0.6665, 0.1667, 0.056], ["Si", 0.8323, 0.4991, 0.0557], ["Si", 0.0012, 0.8358, 0.0547], ["Si", 0.9999, 0.333, 0.0551], ["C", 0.1667, 0.5, 0.0689], ["C", 0.3333, 0.8333, 0.0689], ["C", 0.1667, 1.0, 0.0689], ["C", 0.3333, 0.3333, 0.0689], ["C", 0.5, 0.6667, 0.0689], ["C", 0.5, 0.1667, 0.0689], ["C", 0.6667, 0.5, 0.0689], ["C", 0.8333, 0.8333, 0.0689], ["C", 0.6667, 1.0, 0.0689], ["C", 0.8333, 0.3333, 0.0689], ["C", 0.0, 0.6667, 0.0689], ["C", 0.0, 0.1667, 0.0689], ["Si", 0.1667, 0.5, 0.1104], ["Si", 0.3333, 0.8333, 0.1104], ["Si", 0.1667, 1.0, 0.1104], ["Si", 0.3333, 0.3333, 0.1104], ["Si", 0.5, 0.6667, 0.1104], ["Si", 0.5, 0.1667, 0.1104], ["Si", 0.6667, 0.5, 0.1104], ["Si", 0.8333, 0.8333, 0.1104], ["Si", 0.6667, 1.0, 0.1104], ["Si", 0.8333, 0.3333, 0.1104], ["Si", 0.0, 0.6667, 0.1104], ["Si", 0.0, 0.1667, 0.1104], ["C", 0.1667, 0.6667, 0.1243], ["C", 0.3333, 0.0, 0.1243], ["C", 0.1667, 0.1667, 0.1243], ["C", 0.3333, 0.5, 0.1243], ["C", 0.5, 0.8333, 0.1243], ["C", 0.5, 0.3333, 0.1243], ["C", 0.6667, 0.6667, 0.1243], ["C", 0.8333, 0.0, 0.1243], ["C", 0.6667, 0.1667, 0.1243], ["C", 0.8333, 0.5, 0.1243], ["C", 0.0, 0.8333, 0.1243], ["C", 0.0, 0.3333, 0.1243], ["Si", 0.1667, 0.6667, 0.1657], ["Si", 0.3333, 0.0, 0.1657], ["Si", 0.1667, 0.1667, 0.1657], ["Si", 0.3333, 0.5, 0.1657], ["Si", 0.5, 0.8333, 0.1657], ["Si", 0.5, 0.3333, 0.1657], ["Si", 0.6667, 0.6667, 0.1657], ["Si", 0.8333, 0.0, 0.1657], ["Si", 0.6667, 0.1667, 0.1657], ["Si", 0.8333, 0.5, 0.1657], ["Si", 0.0, 0.8333, 0.1657], ["Si", 0.0, 0.3333, 0.1657], ["C", 1.0, 0.5, 0.1793], ["C", 0.1667, 0.8333, 0.1793], ["C", 0.0, 0.0, 0.1793], ["C", 0.1667, 0.3333, 0.1793], ["C", 0.3333, 0.6667, 0.1793], ["C", 0.3333, 0.1667, 0.1793], ["C", 0.5, 0.5, 0.1793], ["C", 0.6667, 0.8333, 0.1793], ["C", 0.5, 1.0, 0.1793], ["C", 0.6667, 0.3333, 0.1793], ["C", 0.8333, 0.6667, 0.1793], ["C", 0.8333, 0.1667, 0.1793], ["Si", 1.0, 0.5, 0.2209], ["Si", 0.1667, 0.8333, 0.2209], ["Si", 0.0, 0.0, 0.2209], ["Si", 0.1667, 0.3333, 0.2209], ["Si", 0.3333, 0.6667, 0.2209], ["Si", 0.3333, 0.1667, 0.2209], ["Si", 0.5, 0.5, 0.2209], ["Si", 0.6667, 0.8333, 0.2209], ["Si", 0.5, 1.0, 0.2209], ["Si", 0.6667, 0.3333, 0.2209], ["Si", 0.8333, 0.6667, 0.2209], ["Si", 0.8333, 0.1667, 0.2209], ["C", 0.1667, 0.6667, 0.2347], ["C", 0.3333, 0.0, 0.2347], ["C", 0.1667, 0.1667, 0.2347], ["C", 0.3333, 0.5, 0.2347], ["C", 0.5, 0.8333, 0.2347], ["C", 0.5, 0.3333, 0.2347], ["C", 0.6667, 0.6667, 0.2347], ["C", 0.8333, 0.0, 0.2347], ["C", 0.6667, 0.1667, 0.2347], ["C", 0.8333, 0.5, 0.2347], ["C", 0.0, 0.8333, 0.2347], ["C", 0.0, 0.3333, 0.2347], ["H", 0.1667, 0.6667, 0.2582], ["H", 0.3333, 0.0, 0.2582], ["H", 0.1667, 0.1667, 0.2582], ["H", 0.3333, 0.5, 0.2582], ["H", 0.5, 0.8333, 0.2582], ["H", 0.5, 0.3333, 0.2582], ["H", 0.6667, 0.6667, 0.2582], ["H", 0.8333, 0.0, 0.2582], ["H", 0.6667, 0.1667, 0.2582], ["H", 0.8333, 0.5, 0.2582], ["H", 0.0, 0.8333, 0.2582], ["H", 0.0, 0.3333, 0.2582], ["O", 0.8635, 0.6184, 0.7249], ["Si", 0.1556, 0.4822, 0.7194], ["N", 0.7401, 0.0577, 0.7211], ["Ga", 0.8325, 0.9421, 0.7231], ["N", 0.8203, 0.2297, 0.8093], ["O", 0.8395, 0.8638, 0.6875], ["O", 0.9195, 0.4165, 0.8525], ["O", 0.1193, 0.2478, 0.7872], ["O", 0.8206, 0.3082, 0.6862], ["O", 0.3378, 0.4942, 0.9191], ["N", 0.3321, 0.6575, 0.6393], ["O", 0.0818, 0.8138, 0.9108], ["O", 0.968, 0.886, 0.8184], ["O", 0.1459, 0.1923, 0.8974], ["Si", 0.5515, 0.9549, 0.7178], ["O", 0.6871, 0.4194, 0.8702], ["O", 0.8989, 0.6765, 0.78], ["Si", 0.2832, 0.4715, 0.6582], ["N", 0.4547, 0.4712, 0.6404], ["Ga", 0.1274, 0.2599, 0.7488], ["O", 0.8564, 0.8491, 0.9343], ["O", 0.4881, 0.0541, 0.7043], ["O", 0.9756, 0.2904, 0.9193], ["O", 0.8636, 0.8502, 0.8806], ["O", 0.525, 0.1127, 0.9164], ["Si", 0.4055, 0.9623, 0.8394], ["Si", 0.9869, 0.3617, 0.8262], ["O", 0.1135, 0.8473, 0.736], ["N", 0.2069, 0.0275, 0.7851], ["Si", 0.0367, 0.6912, 0.7191], ["O", 0.0262, 0.0631, 0.9622], ["O", 0.5007, 0.0115, 0.9671], ["Ga", 0.4918, 0.8283, 0.6559], ["O", 0.4991, 0.4985, 0.965], ["O", 0.2584, 0.4467, 0.7394], ["O", 0.3121, 0.1616, 0.637], ["Si", 0.5052, 0.9555, 0.9035], ["O", 0.5461, 0.405, 0.9166], ["O", 0.6901, 0.8468, 0.638], ["Si", 0.517, 0.9548, 0.7809], ["O", 0.5339, 0.1332, 0.8381], ["O", 0.4795, 0.2686, 0.6842], ["O", 0.2802, 0.3349, 0.6791], ["O", 0.8281, 0.7014, 0.6378], ["O", 0.4176, 0.8765, 0.8104], ["O", 0.0948, 0.5852, 0.732], ["Si", 0.2229, 0.2893, 0.8157], ["Si", 0.1584, 0.0017, 0.7496], ["Ga", 0.8708, 0.3783, 0.779], ["O", 0.3209, 0.1297, 0.7352], ["N", 0.4081, 0.3497, 0.8017], ["Ga", 0.6553, 0.8118, 0.8128], ["O", 0.0422, 0.4771, 0.7983], ["O", 0.0075, 0.303, 0.7229], ["O", 0.2292, 0.0254, 0.6846], ["O", 0.8345, 0.1923, 0.6363], ["O", 0.0466, 0.0605, 0.7377], ["O", 0.7775, 0.3562, 0.9195], ["Si", 0.1445, 0.9913, 0.8208], ["O", 0.1795, 0.8662, 0.6356], ["Si", 0.832, 0.3326, 0.6513], ["N", 0.1296, 0.3449, 0.8406], ["Si", 0.3833, 0.1196, 0.7026], ["Si", 0.6957, 0.8354, 0.9316], ["N", 0.6677, 0.94, 0.9058], ["Si", 0.169, 0.9983, 0.6516], ["O", 0.3411, 0.6588, 0.9654], ["O", 0.1688, 0.8132, 0.9627], ["N", 0.9774, 0.4904, 0.6384], ["O", 0.6316, 0.2974, 0.9655], ["O", 0.3563, 0.8461, 0.9207], ["N", 0.1758, 0.1428, 0.8385], ["Si", 0.708, 0.4447, 0.9051], ["Si", 0.8817, 0.3272, 0.9409], ["N", 0.1704, 0.3684, 0.9623], ["Si", 0.8406, 0.8476, 0.6534], ["Ga", 0.4011, 0.1792, 0.7839], ["Si", 0.088, 0.1945, 0.8646], ["O", 0.7962, 0.3311, 0.7428], ["N", 0.0093, 0.9884, 0.6398], ["Si", 0.7778, 0.9445, 0.8749], ["O", 0.4448, 0.9172, 0.8701], ["N", 0.6788, 0.6518, 0.8125], ["Si", 0.83, 0.2438, 0.7183], ["O", 0.686, 0.3298, 0.6372], ["O", 0.4586, 0.8901, 0.7481], ["Si", 0.6548, 0.2159, 0.8121], ["O", 0.3568, 0.1533, 0.9624], ["O", 0.5153, 0.8272, 0.6945], ["N", 0.2051, 0.5249, 0.6848], ["O", 0.1605, 0.3595, 0.6344], ["Si", 0.59, 0.4764, 0.7982], ["O", 0.6324, 0.5043, 0.7626], ["O", 0.9545, 0.4662, 0.9645], ["Si", 0.4912, 0.5109, 0.9296], ["Si", 0.8644, 0.7146, 0.8128], ["Si", 0.5013, 0.1471, 0.9502], ["Si", 0.4006, 0.32, 0.6609], ["Si", 0.1864, 0.7661, 0.9292], ["O", 0.1491, 0.5966, 0.9263], ["Si", 0.2395, 0.5263, 0.9424], ["O", 0.6507, 0.9242, 0.7849], ["O", 0.9032, 0.6411, 0.8395], ["O", 0.2398, 0.9315, 0.838], ["Si", 0.9146, 0.7854, 0.9081], ["O", 0.5041, 0.9866, 0.6372], ["O", 0.6656, 0.8784, 0.8486], ["Ga", 0.1333, 0.6199, 0.6621], ["O", 0.653, 0.8499, 0.9647], ["O", 0.9095, 0.103, 0.8658], ["N", 0.6996, 0.4002, 0.8117], ["O", 0.8153, 0.1875, 0.9643], ["Ga", 0.0829, 0.2113, 0.934], ["O", 0.0748, 0.7201, 0.685], ["O", 0.8226, 0.6124, 0.9103], ["N", 0.5499, 0.1322, 0.7814], ["Si", 0.7853, 0.6477, 0.7525], ["O", 0.7696, 0.7883, 0.7473], ["O", 0.6003, 0.6729, 0.9195], ["Si", 0.8049, 0.4685, 0.8445]]}, "structure_after_r2scan": {"lattice_angstrom": [[9.228, 5.328, 0.0], [-9.228, 5.328, 0.0], [0.0, 0.0, 45.596]], "sites_fractional": [["Si", 0.9976, 0.4993, 0.6017], ["Si", 0.1685, 0.836, 0.5996], ["Si", 0.0045, 0.0008, 0.6013], ["Si", 0.1644, 0.3374, 0.5994], ["Si", 0.3339, 0.6638, 0.6013], ["Si", 0.3338, 0.167, 0.5989], ["Si", 0.4933, 0.4951, 0.6032], ["Si", 0.6709, 0.834, 0.6007], ["Si", 0.5029, 0.9977, 0.6018], ["Si", 0.6709, 0.3322, 0.6015], ["Si", 0.8327, 0.6693, 0.6019], ["Si", 0.8348, 0.1698, 0.6006], ["C", 0.1672, 0.6673, 0.5883], ["C", 0.3368, 0.0016, 0.587], ["C", 0.1675, 0.1685, 0.5872], ["C", 0.334, 0.5, 0.5863], ["C", 0.5025, 0.8318, 0.5876], ["C", 0.5026, 0.3332, 0.5887], ["C", 0.6634, 0.6636, 0.5883], ["C", 0.837, 0.0018, 0.5882], ["C", 0.6661, 0.1649, 0.587], ["C", 0.8325, 0.5025, 0.5877], ["C", 0.0003, 0.8331, 0.5867], ["C", 0.9984, 0.3342, 0.5859], ["Si", 0.1662, 0.6662, 0.5462], ["Si", 0.3345, 0.0005, 0.5456], ["Si", 0.1661, 0.1666, 0.5456], ["Si", 0.334, 0.5006, 0.5457], ["Si", 0.5007, 0.8328, 0.546], ["Si", 0.5009, 0.3336, 0.5462], ["Si", 0.6651, 0.6653, 0.5464], ["Si", 0.8342, 0.0005, 0.5461], ["Si", 0.6663, 0.1662, 0.5459], ["Si", 0.8332, 0.5007, 0.5462], ["Si", 0.9996, 0.8328, 0.5457], ["Si", 0.9994, 0.3337, 0.5454], ["C", 0.1667, 0.5, 0.5321], ["C", 0.3333, 0.8333, 0.5321], ["C", 0.1667, 1.0, 0.5321], ["C", 0.3333, 0.3333, 0.5321], ["C", 0.5, 0.6667, 0.5321], ["C", 0.5, 0.1667, 0.5321], ["C", 0.6667, 0.5, 0.5321], ["C", 0.8333, 0.8333, 0.5321], ["C", 0.6667, 1.0, 0.5321], ["C", 0.8333, 0.3333, 0.5321], ["C", 0.0, 0.6667, 0.5321], ["C", 0.0, 0.1667, 0.5321], ["Si", 0.1667, 0.5, 0.4906], ["Si", 0.3333, 0.8333, 0.4906], ["Si", 0.1667, 1.0, 0.4906], ["Si", 0.3333, 0.3333, 0.4906], ["Si", 0.5, 0.6667, 0.4906], ["Si", 0.5, 0.1667, 0.4906], ["Si", 0.6667, 0.5, 0.4906], ["Si", 0.8333, 0.8333, 0.4906], ["Si", 0.6667, 1.0, 0.4906], ["Si", 0.8333, 0.3333, 0.4906], ["Si", 0.0, 0.6667, 0.4906], ["Si", 0.0, 0.1667, 0.4906], ["C", 0.1667, 0.6667, 0.4767], ["C", 0.3333, 0.0, 0.4767], ["C", 0.1667, 0.1667, 0.4767], ["C", 0.3333, 0.5, 0.4767], ["C", 0.5, 0.8333, 0.4767], ["C", 0.5, 0.3333, 0.4767], ["C", 0.6667, 0.6667, 0.4767], ["C", 0.8333, 0.0, 0.4767], ["C", 0.6667, 0.1667, 0.4767], ["C", 0.8333, 0.5, 0.4767], ["C", 0.0, 0.8333, 0.4767], ["C", 0.0, 0.3333, 0.4767], ["Si", 0.1667, 0.6667, 0.4353], ["Si", 0.3333, 0.0, 0.4353], ["Si", 0.1667, 0.1667, 0.4353], ["Si", 0.3333, 0.5, 0.4353], ["Si", 0.5, 0.8333, 0.4353], ["Si", 0.5, 0.3333, 0.4353], ["Si", 0.6667, 0.6667, 0.4353], ["Si", 0.8333, 0.0, 0.4353], ["Si", 0.6667, 0.1667, 0.4353], ["Si", 0.8333, 0.5, 0.4353], ["Si", 0.0, 0.8333, 0.4353], ["Si", 0.0, 0.3333, 0.4353], ["C", 1.0, 0.5, 0.4217], ["C", 0.1667, 0.8333, 0.4217], ["C", 0.0, 0.0, 0.4217], ["C", 0.1667, 0.3333, 0.4217], ["C", 0.3333, 0.6667, 0.4217], ["C", 0.3333, 0.1667, 0.4217], ["C", 0.5, 0.5, 0.4217], ["C", 0.6667, 0.8333, 0.4217], ["C", 0.5, 1.0, 0.4217], ["C", 0.6667, 0.3333, 0.4217], ["C", 0.8333, 0.6667, 0.4217], ["C", 0.8333, 0.1667, 0.4217], ["Si", 1.0, 0.5, 0.3801], ["Si", 0.1667, 0.8333, 0.3801], ["Si", 0.0, 0.0, 0.3801], ["Si", 0.1667, 0.3333, 0.3801], ["Si", 0.3333, 0.6667, 0.3801], ["Si", 0.3333, 0.1667, 0.3801], ["Si", 0.5, 0.5, 0.3801], ["Si", 0.6667, 0.8333, 0.3801], ["Si", 0.5, 1.0, 0.3801], ["Si", 0.6667, 0.3333, 0.3801], ["Si", 0.8333, 0.6667, 0.3801], ["Si", 0.8333, 0.1667, 0.3801], ["C", 0.1667, 0.6667, 0.3663], ["C", 0.3333, 0.0, 0.3663], ["C", 0.1667, 0.1667, 0.3663], ["C", 0.3333, 0.5, 0.3663], ["C", 0.5, 0.8333, 0.3663], ["C", 0.5, 0.3333, 0.3663], ["C", 0.6667, 0.6667, 0.3663], ["C", 0.8333, 0.0, 0.3663], ["C", 0.6667, 0.1667, 0.3663], ["C", 0.8333, 0.5, 0.3663], ["C", 0.0, 0.8333, 0.3663], ["C", 0.0, 0.3333, 0.3663], ["H", 0.1667, 0.6667, 0.3428], ["H", 0.3333, 0.0, 0.3428], ["H", 0.1667, 0.1667, 0.3428], ["H", 0.3333, 0.5, 0.3428], ["H", 0.5, 0.8333, 0.3428], ["H", 0.5, 0.3333, 0.3428], ["H", 0.6667, 0.6667, 0.3428], ["H", 0.8333, 0.0, 0.3428], ["H", 0.6667, 0.1667, 0.3428], ["H", 0.8333, 0.5, 0.3428], ["H", 0.0, 0.8333, 0.3428], ["H", 0.0, 0.3333, 0.3428], ["Si", 0.9938, 0.4916, 0.9995], ["Si", 0.1688, 0.8275, 0.998], ["Si", 0.0051, 0.0162, 0.9961], ["Si", 0.1685, 0.3389, 0.9987], ["Si", 0.3347, 0.6639, 0.0008], ["Si", 0.3343, 0.1629, 0.9985], ["Si", 0.4965, 0.4966, 0.0002], ["Si", 0.666, 0.8383, 0.9999], ["Si", 0.4991, 0.9985, 0.0025], ["Si", 0.6576, 0.3255, 0.0008], ["Si", 0.8331, 0.6686, 0.0058], ["Si", 0.8296, 0.1696, 0.9999], ["C", 0.1629, 0.6609, 0.0129], ["C", 0.3289, 0.9955, 0.0139], ["C", 0.1717, 0.1711, 0.0125], ["C", 0.3347, 0.5002, 0.0148], ["C", 0.499, 0.8321, 0.0145], ["C", 0.4966, 0.3315, 0.0141], ["C", 0.6654, 0.6681, 0.013], ["C", 0.8341, 0.0028, 0.0126], ["C", 0.6652, 0.1661, 0.0156], ["C", 0.8287, 0.4981, 0.0129], ["C", 0.0024, 0.8384, 0.0102], ["C", 0.9984, 0.3313, 0.0143], ["Si", 0.1662, 0.6652, 0.0546], ["Si", 0.332, 0.999, 0.055], ["Si", 0.168, 0.168, 0.0542], ["Si", 0.333, 0.4991, 0.0553], ["Si", 0.4998, 0.8332, 0.0554], ["Si", 0.4981, 0.332, 0.0551], ["Si", 0.6659, 0.6669, 0.0556], ["Si", 0.8341, 0.0015, 0.0544], ["Si", 0.6665, 0.1665, 0.0559], ["Si", 0.8322, 0.4989, 0.0556], ["Si", 0.0012, 0.8354, 0.0546], ["Si", 0.0002, 0.3329, 0.055], ["C", 0.1667, 0.5, 0.0689], ["C", 0.3333, 0.8333, 0.0689], ["C", 0.1667, 1.0, 0.0689], ["C", 0.3333, 0.3333, 0.0689], ["C", 0.5, 0.6667, 0.0689], ["C", 0.5, 0.1667, 0.0689], ["C", 0.6667, 0.5, 0.0689], ["C", 0.8333, 0.8333, 0.0689], ["C", 0.6667, 1.0, 0.0689], ["C", 0.8333, 0.3333, 0.0689], ["C", 0.0, 0.6667, 0.0689], ["C", 0.0, 0.1667, 0.0689], ["Si", 0.1667, 0.5, 0.1104], ["Si", 0.3333, 0.8333, 0.1104], ["Si", 0.1667, 1.0, 0.1104], ["Si", 0.3333, 0.3333, 0.1104], ["Si", 0.5, 0.6667, 0.1104], ["Si", 0.5, 0.1667, 0.1104], ["Si", 0.6667, 0.5, 0.1104], ["Si", 0.8333, 0.8333, 0.1104], ["Si", 0.6667, 1.0, 0.1104], ["Si", 0.8333, 0.3333, 0.1104], ["Si", 0.0, 0.6667, 0.1104], ["Si", 0.0, 0.1667, 0.1104], ["C", 0.1667, 0.6667, 0.1243], ["C", 0.3333, 0.0, 0.1243], ["C", 0.1667, 0.1667, 0.1243], ["C", 0.3333, 0.5, 0.1243], ["C", 0.5, 0.8333, 0.1243], ["C", 0.5, 0.3333, 0.1243], ["C", 0.6667, 0.6667, 0.1243], ["C", 0.8333, 0.0, 0.1243], ["C", 0.6667, 0.1667, 0.1243], ["C", 0.8333, 0.5, 0.1243], ["C", 0.0, 0.8333, 0.1243], ["C", 0.0, 0.3333, 0.1243], ["Si", 0.1667, 0.6667, 0.1657], ["Si", 0.3333, 0.0, 0.1657], ["Si", 0.1667, 0.1667, 0.1657], ["Si", 0.3333, 0.5, 0.1657], ["Si", 0.5, 0.8333, 0.1657], ["Si", 0.5, 0.3333, 0.1657], ["Si", 0.6667, 0.6667, 0.1657], ["Si", 0.8333, 0.0, 0.1657], ["Si", 0.6667, 0.1667, 0.1657], ["Si", 0.8333, 0.5, 0.1657], ["Si", 0.0, 0.8333, 0.1657], ["Si", 0.0, 0.3333, 0.1657], ["C", 1.0, 0.5, 0.1793], ["C", 0.1667, 0.8333, 0.1793], ["C", 0.0, 0.0, 0.1793], ["C", 0.1667, 0.3333, 0.1793], ["C", 0.3333, 0.6667, 0.1793], ["C", 0.3333, 0.1667, 0.1793], ["C", 0.5, 0.5, 0.1793], ["C", 0.6667, 0.8333, 0.1793], ["C", 0.5, 1.0, 0.1793], ["C", 0.6667, 0.3333, 0.1793], ["C", 0.8333, 0.6667, 0.1793], ["C", 0.8333, 0.1667, 0.1793], ["Si", 1.0, 0.5, 0.2209], ["Si", 0.1667, 0.8333, 0.2209], ["Si", 0.0, 0.0, 0.2209], ["Si", 0.1667, 0.3333, 0.2209], ["Si", 0.3333, 0.6667, 0.2209], ["Si", 0.3333, 0.1667, 0.2209], ["Si", 0.5, 0.5, 0.2209], ["Si", 0.6667, 0.8333, 0.2209], ["Si", 0.5, 1.0, 0.2209], ["Si", 0.6667, 0.3333, 0.2209], ["Si", 0.8333, 0.6667, 0.2209], ["Si", 0.8333, 0.1667, 0.2209], ["C", 0.1667, 0.6667, 0.2347], ["C", 0.3333, 0.0, 0.2347], ["C", 0.1667, 0.1667, 0.2347], ["C", 0.3333, 0.5, 0.2347], ["C", 0.5, 0.8333, 0.2347], ["C", 0.5, 0.3333, 0.2347], ["C", 0.6667, 0.6667, 0.2347], ["C", 0.8333, 0.0, 0.2347], ["C", 0.6667, 0.1667, 0.2347], ["C", 0.8333, 0.5, 0.2347], ["C", 0.0, 0.8333, 0.2347], ["C", 0.0, 0.3333, 0.2347], ["H", 0.1667, 0.6667, 0.2582], ["H", 0.3333, 0.0, 0.2582], ["H", 0.1667, 0.1667, 0.2582], ["H", 0.3333, 0.5, 0.2582], ["H", 0.5, 0.8333, 0.2582], ["H", 0.5, 0.3333, 0.2582], ["H", 0.6667, 0.6667, 0.2582], ["H", 0.8333, 0.0, 0.2582], ["H", 0.6667, 0.1667, 0.2582], ["H", 0.8333, 0.5, 0.2582], ["H", 0.0, 0.8333, 0.2582], ["H", 0.0, 0.3333, 0.2582], ["O", 0.8762, 0.61, 0.7261], ["Si", 0.1643, 0.4703, 0.7194], ["N", 0.7481, 0.0487, 0.7206], ["Ga", 0.8393, 0.9317, 0.7236], ["N", 0.8313, 0.2251, 0.8097], ["O", 0.8428, 0.8541, 0.6876], ["O", 0.9282, 0.4109, 0.8529], ["O", 0.128, 0.2388, 0.787], ["O", 0.8264, 0.3022, 0.6865], ["O", 0.3424, 0.4918, 0.9191], ["N", 0.3337, 0.6527, 0.6394], ["O", 0.0872, 0.8101, 0.9109], ["O", 0.9795, 0.88, 0.8195], ["O", 0.1537, 0.1879, 0.8978], ["Si", 0.5594, 0.9479, 0.7178], ["O", 0.6955, 0.4152, 0.8709], ["O", 0.9092, 0.6717, 0.7812], ["Si", 0.2866, 0.4614, 0.6581], ["N", 0.455, 0.4639, 0.6406], ["Ga", 0.1388, 0.2475, 0.7485], ["O", 0.8597, 0.8399, 0.9357], ["O", 0.495, 0.0475, 0.7045], ["O", 0.9809, 0.2879, 0.9196], ["O", 0.8709, 0.8485, 0.882], ["O", 0.5283, 0.1096, 0.9165], ["Si", 0.4174, 0.9554, 0.8396], ["Si", 0.9972, 0.3565, 0.8269], ["O", 0.1281, 0.8376, 0.7371], ["N", 0.2181, 0.0207, 0.7856], ["Si", 0.0489, 0.6817, 0.7202], ["O", 0.0259, 0.0616, 0.9623], ["O", 0.5024, 0.0107, 0.9672], ["Ga", 0.4925, 0.823, 0.656], ["O", 0.5043, 0.4983, 0.9649], ["O", 0.2679, 0.4342, 0.7389], ["O", 0.3149, 0.1567, 0.637], ["Si", 0.5121, 0.9528, 0.9039], ["O", 0.5508, 0.4021, 0.9168], ["O", 0.6929, 0.8437, 0.6381], ["Si", 0.5289, 0.9501, 0.7811], ["O", 0.5475, 0.1252, 0.8385], ["O", 0.4841, 0.2622, 0.6844], ["O", 0.2803, 0.3222, 0.6788], ["O", 0.8298, 0.6976, 0.6376], ["O", 0.4297, 0.8697, 0.8106], ["O", 0.1051, 0.5734, 0.7327], ["Si", 0.232, 0.2817, 0.8155], ["Si", 0.1672, 0.9911, 0.7503], ["Ga", 0.8898, 0.3638, 0.7782], ["O", 0.328, 0.1218, 0.7353], ["N", 0.4166, 0.343, 0.8019], ["Ga", 0.6665, 0.8079, 0.813], ["O", 0.0555, 0.4712, 0.7987], ["O", 0.0164, 0.2914, 0.7224], ["O", 0.2351, 0.0184, 0.6845], ["O", 0.835, 0.1888, 0.6362], ["O", 0.0534, 0.047, 0.7381], ["O", 0.7805, 0.3512, 0.9202], ["Si", 0.1562, 0.9844, 0.8214], ["O", 0.1805, 0.8629, 0.6356], ["Si", 0.8351, 0.3294, 0.6517], ["N", 0.1389, 0.3375, 0.8406], ["Si", 0.3892, 0.1119, 0.7027], ["Si", 0.7017, 0.8319, 0.9319], ["N", 0.6766, 0.9394, 0.9065], ["Si", 0.1708, 0.9939, 0.6519], ["O", 0.3429, 0.6555, 0.9654], ["O", 0.1718, 0.8099, 0.9627], ["N", 0.9807, 0.487, 0.639], ["O", 0.6323, 0.2953, 0.9656], ["O", 0.3626, 0.8441, 0.9213], ["N", 0.1858, 0.1362, 0.8388], ["Si", 0.713, 0.441, 0.9055], ["Si", 0.8865, 0.3241, 0.9412], ["N", 0.1754, 0.3654, 0.962], ["Si", 0.843, 0.8431, 0.6534], ["Ga", 0.4118, 0.1746, 0.7836], ["Si", 0.0983, 0.1887, 0.8646], ["O", 0.8079, 0.3214, 0.743], ["N", 0.0116, 0.9851, 0.6401], ["Si", 0.7864, 0.9431, 0.8754], ["O", 0.4532, 0.9098, 0.8707], ["N", 0.6882, 0.6466, 0.8133], ["Si", 0.8392, 0.2345, 0.718], ["O", 0.6897, 0.328, 0.6374], ["O", 0.4695, 0.8834, 0.7483], ["Si", 0.6653, 0.2114, 0.8122], ["O", 0.3588, 0.1517, 0.9624], ["O", 0.5188, 0.8198, 0.6943], ["N", 0.2125, 0.516, 0.6849], ["O", 0.1613, 0.3538, 0.6344], ["Si", 0.6, 0.4699, 0.7992], ["O", 0.6438, 0.4961, 0.7635], ["O", 0.9585, 0.4641, 0.9646], ["Si", 0.496, 0.509, 0.9295], ["Si", 0.8738, 0.7094, 0.8138], ["Si", 0.5032, 0.1454, 0.9501], ["Si", 0.4048, 0.313, 0.6612], ["Si", 0.1921, 0.7636, 0.9293], ["O", 0.1539, 0.594, 0.9261], ["Si", 0.2436, 0.5232, 0.9423], ["O", 0.6646, 0.9225, 0.7852], ["O", 0.9107, 0.6353, 0.8407], ["O", 0.2521, 0.9254, 0.8385], ["Si", 0.9198, 0.7809, 0.909], ["O", 0.5038, 0.9809, 0.6372], ["O", 0.676, 0.8749, 0.8488], ["Ga", 0.1411, 0.612, 0.6624], ["O", 0.6547, 0.8442, 0.9648], ["O", 0.9197, 0.1003, 0.8662], ["N", 0.7063, 0.3935, 0.8131], ["O", 0.818, 0.1855, 0.9646], ["Ga", 0.088, 0.2083, 0.9338], ["O", 0.0879, 0.7135, 0.6861], ["O", 0.8276, 0.6078, 0.9116], ["N", 0.56, 0.1267, 0.7817], ["Si", 0.7961, 0.6393, 0.7534], ["O", 0.7775, 0.7779, 0.7476], ["O", 0.6048, 0.6706, 0.9191], ["Si", 0.8128, 0.4624, 0.845]]}, "definitions": "The barrier for holes is the channel's valence edge less the insulator's, and that for electrons is the insulator's conduction edge less the channel's. By our own rule, the glass's valence edge passes over one filled level for every 20 anions, which in oxides usually puts it 0.2 to 0.7 eV under the highest, and with nitrogen can put it further. Its conduction edge passes over up to as many empty levels that are spread over fewer than ten atoms.", "run_times": ["r²SCAN and HSE06 on the channel's crystal (8 atoms): 8 s on 16 vCPUs (Intel Xeon).", "melt, quench and vibrations of the glass with PET-MAD, 6 runs (120 atoms): 1,147 to 1,505 s each on 4 vCPUs (Intel Xeon).", "r²SCAN relaxation of the glass in the DFT code, 6 runs (120 atoms): 167 to 395 s each on 16 vCPUs (AMD EPYC).", "levels of the glass in the DFT code, once with HSE06 and twice with dielectric-dependent PBE0, 6 runs (120 atoms): 233 to 493 s each on 16 vCPUs (AMD EPYC, Intel Xeon).", "melt and quench of the insulator on the channel with PET-MAD, 10 runs (288 atoms): 742 to 2,166 s each on 16 vCPUs (AMD EPYC, Intel Xeon).", "r²SCAN relaxation of the stack in the DFT code, 10 runs (384 atoms): 125 to 421 s each on 16 vCPUs (AMD EPYC, Intel Xeon)."]}